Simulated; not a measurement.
{"formula": "Fe4OF7", "space_group": "Cm", "property": "magnetic ground state among collinear orders", "method": {"name": "r²SCAN+U (U = 2.5 eV on Fe)", "program": "dft", "known_error": "On oxides and halides with a U in our tests, it told rightly whether a magnet has a net moment or is an antiferromagnet in 158 of 184, missed measured ordered moments by 0.3 μB on average, and gave an order to 10 of 11 that really have none. Its competing phases and elements may have used any of our builds. Put on one zero, their energies agreed within 0.13 meV per atom in nine of ten, but about one magnetic run in fifty ended in another state."}, "notes": ["The moments are spins alone, and a site's is that within a sphere whose radius is about 0.4 of its atom's shortest bond.", "A label such as Fe3 counts that element's sites, in the structure's order.", "In our tests on five chlorides and bromides, the gap in r²SCAN with a U was up to 1.5 eV too narrow. We have tested no fluoride, whose gap may be several eV too narrow.", "With a U, an order of the d orbitals can distort a crystal far more than it really does."], "caution": "Some of these results are doubtful; see the notes after them.", "structure": {"cell": {"a": 9.192, "b": 6.709, "c": 6.48, "beta": 134.15}, "sites": [["Fe", "2a", 0, 0, 0], ["Fe", "2a", 0.0039, 0, 0.529], ["Fe", "2a", 0.4638, 0, 0.2168], ["Fe", "2a", 0.4997, 0, 0.7562], ["O", "2a", 0.1749, 0, 0.9153], ["F", "2a", 0.1897, 0, 0.4617], ["F", "2a", 0.7747, 0, 0.5107], ["F", "2a", 0.8034, 0, 0.0786], ["F", "4b", 0.4855, 0.2025, 0.4922], ["F", "4b", 0.4864, 0.2044, 0.9885]], "relaxed_in": "r²SCAN+U (U = 2.5 eV on Fe)", "starting_structure": "a calculated one from the Alexandria database"}, "values": {"magnetic_order": "ferrimagnetic", "kind_of_order_is_decided_in_this_method": true, "net_moment_μB_per_formula_unit": 7.0, "magnetisation_T": 0.57, "site_moments_μB": {"Fe3": 3.31, "Fe4": 3.46, "Fe2": -3.81, "Fe1": 3.42, "O": -0.17, "F5": 0.08}, "list_of_orders": [{"order": "the ground state's order (spins opposed in all of the Fe1–Fe2 pairs at 3.07 Å, none of the Fe3–Fe4 pairs at 3.20 Å, none at 3.28 Å, all of the Fe2–Fe3 pairs at 3.43 Å, all of the Fe2–Fe4 pairs at 3.68 Å, all at 3.79 Å and all of the Fe2–Fe3 pairs at 3.81 Å)", "energy_meV_per_magnetic_atom": -67}, {"order": "spins opposed in none of the Fe1–Fe2 pairs at 3.07 Å, none of the Fe3–Fe4 pairs at 3.20 Å, none at 3.28 Å, all of the Fe2–Fe3 pairs at 3.43 Å, all of the Fe2–Fe4 pairs at 3.68 Å, all at 3.79 Å and all of the Fe2–Fe3 pairs at 3.81 Å", "energy_meV_per_magnetic_atom": -66}, {"order": "spins opposed in all of the Fe1–Fe2 pairs at 3.07 Å, none of the Fe3–Fe4 pairs at 3.20 Å, all at 3.28 Å, all of the Fe2–Fe3 pairs at 3.43 Å, half of the Fe2–Fe4 pairs at 3.68 Å, all at 3.79 Å and half of the Fe2–Fe3 pairs at 3.81 Å", "energy_meV_per_magnetic_atom": -66}, {"order": "parallel spins", "energy_meV_per_magnetic_atom": 0}]}, "ground_state": {"method": "r²SCAN+U", "program": "dft", "energy_above_hull_meV_per_atom": 33}, "notes_on_the_results": {"notes": ["By their coarse meshes of k-points, the list's energies can be several meV off.", "The crystal's relaxation began in space group Imm2 with 12 atoms in the primitive cell, and didn't keep that symmetry.", "Spins are opposed in all of the Fe1–Fe2 pairs at 3.08 Å and in none of the Fe3–Fe4 pairs at 3.22 Å. The pairs that F bridges at over 140° are Fe–F–Fe at 3.84 Å (141°), all opposed.", "This is the lowest state found from 38 collinear starts. The list's distances and energies, per Fe, are from rougher runs with fewer k-points, on the structure relaxed from parallel spins. With the two compared states relaxed and with the full k-points, this state lies 71 meV per Fe below parallel spins. The list leaves out further states, from −65 up.", "The electrons with a U may settle in several states, and this is the lowest that a search found in this cell. The orbitals with a U have less symmetry than the starting structure, and the atoms were free to follow. A run that starts from free atoms' orbitals, with high parallel spins, ends instead in another insulating state. That lies 2 meV per atom above the lowest state that a search of the orbitals finds, with both on a starting guess that a learned potential had relaxed and DFT hadn't."]}}